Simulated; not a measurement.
{"formula": "K2PdSe10", "space_group": "Pbam", "property": "the gap in a hybrid whose exact exchange follows the crystal's screening at every distance", "method": {"name": "a range-separated dielectric-dependent hybrid, starting from the crystal as relaxed in r²SCAN+rVV10", "program": "dft", "run_in": "DD-RSH-CAM with r²SCAN's spin–orbit coupling", "in_general": "DD-RSH-CAM (Chen et al., 2018, Phys. Rev. Materials 2, 073803) has full exact exchange at short range, and at long range a share 1/ε∞, by r²SCAN. Elements beyond Ni bring spin–orbit coupling, except beside some lanthanides. Zero-point motion is omitted. On 37 semiconductors without O or Cu, at measured cells, its mean error was 0.16 eV, and plain HSE06's 0.22. Many oxides' gaps are 0.5 to 1 eV too wide. The DFT code gives the permittivity, the screening and the levels. Our own scripts fit the range, and find the band edges, taking levels between the k-mesh's points from a like hybrid of shorter range.", "caveats": ["Where a band edge is made of d levels whose shell isn't full, DD-RSH-CAM's gap can be far too wide: by 1 to 3 eV in the monoxides from MnO to NiO (Liu et al., 2020, J. Phys.: Condens. Matter 32, 015502). In our tests it is 0.7 eV too wide in TiO₂, whose shell is empty, and in LiCoO₂, whose cobalt has no moment, it is 6.5 eV where HSE06 gives 4.2."]}, "notes": ["Where a band edge is made of d levels whose shell isn't full, DD-RSH-CAM's gap can be far too wide: by 1 to 3 eV in the monoxides from MnO to NiO (Liu et al., 2020, J. Phys.: Condens. Matter 32, 015502). In our tests it is 0.7 eV too wide in TiO₂, whose shell is empty, and in LiCoO₂, whose cobalt has no moment, it is 6.5 eV where HSE06 gives 4.2."], "caution": "Some of these results are doubtful; see the notes after them.", "structure": {"cell": {"a": 8.32, "b": 16.477, "c": 10.994}, "sites": [["K", "4g", 0.2234, 0.1222, 0], ["K", "4h", 0.2428, 0.387, 0.5], ["Pd", "4e", 0, 0, 0.2513], ["Se", "4g", 0.1443, 0.409, 0], ["Se", "4h", 0.1758, 0.1779, 0.5], ["Se", "8i", 0.0337, 0.8535, 0.2315], ["Se", "8i", 0.1539, 0.6516, 0.3318], ["Se", "8i", 0.2011, 0.3238, 0.1673], ["Se", "8i", 0.2085, 0.5167, 0.2701]], "relaxed_in": "r²SCAN+rVV10", "starting_structure": "a measured one from the Crystallography Open Database"}, "values": {"band_gap_by_DD-RSH-CAM_in_eV": 1.97, "excess_of_the_least_direct_gap_over_the_band_gap_by_DD-RSH-CAM_in_eV": null, "electronic_permittivity_by_r²SCAN": 7.2, "inverse_range_of_the_screening_in_Å⁻¹": 1.15}, "notes_on_the_results": {"notes": ["The DFT code calculated the crystal as relaxed in r²SCAN+rVV10, with no atom moved, and made its orbitals self-consistent in the dielectric-dependent hybrid DD-RSH-CAM. Here its share of exact exchange falls from 100% at short range to 13.9% at long range, and the rest is PBE's. The share is half way down when two electrons are 0.41 Å apart.", "The share at long range is the inverse of the electronic permittivity, which by perturbation theory in r²SCAN is 7.20, the mean of the principal values 7.10, 7.24 and 7.27.", "The inverse range, μ = 1.15 Å⁻¹, is fitted to the screening, as calculated at 3418 wavevectors in the random-phase approximation on r²SCAN's bands.", "Band gap in DD-RSH-CAM, with r²SCAN's change from spin–orbit coupling: 1.97 eV. Without the coupling the band gap is 1.97 eV, direct, at Γ.", "The hybrid's own run with the coupling didn't finish, so the change that the coupling makes is r²SCAN's. Where that change is large, the gap may be up to 0.2 eV too wide. Whether it is direct with the coupling isn't known."], "on_the_method": {"caveats": ["The hybrid's own run with the coupling didn't finish, so the change that the coupling makes is r²SCAN's. Where that change is large, the gap may be up to 0.2 eV too wide."]}}, "run_times": {"this_calculation": ["r²SCAN DFPT permittivity and Born charges with their ground state (52 atoms, 16 k-points, 32-point k-mesh for the density and further k-points of its own for the field's response): 19 min on 32 vCPUs (Intel Xeon).", "RPA@r²SCAN dielectric matrix at one q-point with its ground state (52 atoms, 1 k-point, 6,287 empty bands, 100 eV screening cutoff): 17 min on 16 vCPUs (AMD EPYC).", "DD-RSH-CAM single point (52 atoms, 4 k-points): 9.7 min on 32 vCPUs (Intel Xeon).", "DD-RSH-CAM's screened stand-in single point with band energies (52 atoms, 4 k-points, bands at 2 k-points): 53 min on 32 vCPUs (AMD EPYC).", "r²SCAN+SOC single point with band energies (52 atoms, 4 k-points, with a search for the band edges over many further k-points): 2.1 min on 16 vCPUs (AMD EPYC).", "The DFT code, check of an input that wasn't run, unfinished: 53 s on 32 vCPUs (AMD EPYC).", "r²SCAN single point (52 atoms, 8 k-points): 50 s on 4 vCPUs (AMD EPYC).", "r²SCAN single point (52 atoms, 36 k-points): 45 s on 16 vCPUs (AMD EPYC).", "r²SCAN single point with band energies, 2 runs (52 atoms, 8 k-points): 35 s (bands at 4 k-points) and 71 s (bands at 33 k-points) on 16 vCPUs.", "Together these used 50 vCPU-hours."]}}